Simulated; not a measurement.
{"formula": "MgHfSe3", "space_group": "Cmc2_1", "property": "lattice thermal conductivity", "of": {"temperature_K": 300}, "method": {"name": "harmonic phonons by finite displacements in r²SCAN+rVV10", "program": "Our DFT code for the forces and phonopy 4.13 for the interpolation, with our own scripts for the force constants and sums", "known_error": "In our tests of r²SCAN, 11 of 136 crystals with a measured structure had an imaginary mode, and in 7 crystals whose lowest mode was at 20i to 73i cm⁻¹, VASP's lay within 9 cm⁻¹ of it."}, "notes": ["Wavevectors q are in the reciprocal axes of the conventional cell. After ≡ comes the shortest equivalent one.", "The values leave out spin–orbit coupling.", "The remaining notes are on the crystal's structure and ground state.", "The gap in r²SCAN+rVV10 is typically 20 to 30% too narrow, by our tests."], "values": {"conductivity_W_per_m_K": null}, "structure": {"cell": {"a": 3.818, "b": 19.094, "c": 6.702}, "sites": [["Mg", "4a", 0, 0.154, 0], ["Hf", "4a", 0, 0.3443, 0.0348], ["Se", "4a", 0, 0.0911, 0.3485], ["Se", "4a", 0, 0.2498, 0.6746], ["Se", "4a", 0, 0.418, 0.3398]], "relaxed_in": "r²SCAN+rVV10", "starting_structure": "a calculated one from the Alexandria database"}, "ground_state": {"method": "r²SCAN+rVV10", "program": "our DFT code", "energy_above_hull_meV_per_atom": 101, "magnetic_order": "none"}, "notes_on_the_results": {"notes": ["No conductivity was calculated, since the Boltzmann equation needs every phonon to be real.", "There are imaginary modes at 1 of the 6 wavevectors that were calculated. The lowest calculated mode is 10i cm⁻¹ at the zone-boundary point q = (1, 0, 0) ≡ (0, 1, 0). It has 54% of its kinetic energy on Se and 40% on Hf, and moves the atoms mostly along c. So the crystal would probably distort at 0 K, unless zero-point motion prevents it. Heat can make such a structure stable, which harmonic phonons can't show."]}, "run_times": {"this_property": ["Our DFT code, r²SCAN+rVV10 single point, 81 runs: from 8 s (10 atoms, 128 k-points) to 82 s (20 atoms, 64 k-points) on 16 vCPUs, summing to 38 min.", "Our DFT code, r²SCAN DFPT permittivity and Born charges with their ground state (10 atoms, 60 k-points, 270-point k-mesh for the density and further k-points of its own for the field's response): 60 s on 16 vCPUs (AMD EPYC).", "phonopy, phonon spectrum and thermal properties from given force constants (10 atoms): 4 s on 4 vCPUs (AMD EPYC).", "phonopy, phonon density of states from given force constants (10 atoms): 2 s on 4 vCPUs (AMD EPYC).", "Together these used 10 vCPU-hours."]}}